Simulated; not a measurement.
{"formula": "Mg2Ni12P7", "space_group": "P-6", "property": "optical response and colour of a metal", "method": {"name": "r²SCAN", "program": "dft", "known_error": "In our tests on 21 metals, its reflectance near 633 nm missed the measured one by 4 percentage points in the median, but by 19 to 28 in copper, TiN and AuAl₂, and in an earlier test by 38 in VN."}, "notes": ["The spectrum is that of independent particles, without local fields or spin–orbit coupling. The free electrons' damping isn't calculated, but taken as 0.1 eV. The transitions between bands are smeared by 0.1 eV, and their lifetimes, which would smooth peaks and dips, are left out.", "A reflectance is a flat surface's at normal incidence, and the colour is that of its mirror reflection in daylight. They and ε are means over polarisations. The film is free-standing and has that mean ε, and the sunlight is AM1.5G. The sphere is far smaller than the wavelength, and a value for a range is a mean over photon energy.", "The lowest plasmon is taken as the first energy at which ε₁ rises through zero with an ε₂ under 2, or under 5 if that zero is sharp. The strongest peak of energy loss can lie far higher. Over 8 eV ε₁ often grazes zero, so the plasmon can be many eV wide, and another zero could have counted. Its energy hasn't been tested against measurement."], "structure": {"cell": {"a": 8.97, "c": 3.542}, "sites": [["Mg", "1a", 0, 0, 0], ["Mg", "1d", "1/3", "2/3", 0.5], ["Ni", "3j", 0.1043, 0.3995, 0], ["Ni", "3j", 0.3894, 0.2111, 0], ["Ni", "3k", 0.0476, 0.7699, 0.5], ["Ni", "3k", 0.545, 0.1168, 0.5], ["P", "1e", "2/3", "1/3", 0], ["P", "3j", 0.0796, 0.6281, 0], ["P", "3k", 0.257, 0.0389, 0.5]], "relaxed_in": "r²SCAN", "starting_structure": "a calculated one from the Open Quantum Materials Database"}, "values": {"unscreened_plasma_energy_of_free_electrons_eV": 2.78, "least_unscreened_plasma_energy_over_polarisations_eV": 2.39, "polarisation_of_plasmon_and_onset": "along c", "lowest_plasmon_eV": 19.98, "interband_onset_eV": null, "reflectance_percent": {"450 nm": 42, "550 nm": 50, "633 nm": 52, "650 nm": 53}, "permittivity_at_633_nm": {"ε1": -2.4, "ε2": 16}, "interband_ε2": {"0.5 eV": 74, "0.75 eV": 48, "1 eV": 38, "1.25 eV": 26, "1.5 eV": 19, "2 eV": 15, "3 eV": 10, "5 eV": 7.0}, "plasmonic_quality_−ε1/ε2_at_633_nm": 0.15, "colour_CIELAB": {"L*": 76, "a*": 0, "b*": 8, "C*": 8}, "sunlight_absorbed_by_an_opaque_piece_percent": 43, "daylight_through_a_10_nm_film_percent": 32, "width_of_hyperbolic_range_eV": 0.0, "absorption_of_a_small_sphere_in_water_um2_per_um3": {"400 to 700 nm": 20, "700 to 1350 nm": 6.5}, "mean_interband_ε2_from_800_to_2500_nm": 37}, "ground_state": {"method": "r²SCAN", "program": "dft", "energy_above_hull_meV_per_atom": 0, "magnetic_order": "none"}, "notes_on_the_results": {"notes": ["The free electrons' plasma energy is 2.78 eV (2.4 across c and 3.4 along c). The plasmon is given for light polarised along c, where the crystal conducts best. That polarisation's ε₁ first rises through zero at 1.86 eV, but with an ε₂ of 11 that is too damped to count as a plasmon. The lowest zero that is sharp, or has little loss, is the plasmon at 19.98 eV.", "For light polarised along c, the ε₂ of the transitions between bands is already over 1 at 0.3 eV, the lowest energy that is looked at, so no onset is given. A clear window, in which it stays under 1 just above the plasmon, is looked for only where the plasmon lies under 5 eV.", "At 633 nm, by axis, ε is −4.3 + 18i across c and 1.6 + 11i along c. Depending on the polarisation, it reflects 57% across c and 41% along c, a contrast of 16 points.", "The absorption of a small sphere of it in water has no strong, clear peak between 0.5 and 5 eV, but rises to 57 μm² per μm³ by 5 eV. The sphere's plasmon needs ε₁ near −3.5 and a small ε₂.", "From 1.87 eV to 2.64 eV, ε₁ is negative for one polarisation and positive for another, and that is the widest of several such stretches. But to count as hyperbolic it has to be larger in size than ε₂ in both, and no such range is 0.05 eV wide. Within that stretch it comes nearest at 2.08 eV, where ε is −4.1 + 17i across c and 2.5 + 12i along c."]}, "run_times": {"this_property": ["r²SCAN single point with independent-particle optics (21 atoms, 300 k-points, 278 bands, k·p interpolation between the k-points): 50 s on 16 vCPUs (AMD EPYC)."]}}